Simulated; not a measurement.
{"formula": "Pt3Cu2Au", "space_group": "P-3m1", "property": "electric field gradients and quadrupole couplings", "method": {"name": "r²SCAN", "program": "dft", "known_error": "These runs use's own PAW data, which differ from the ground state's."}, "notes": ["The gradients are for atoms at rest. Vzz is the tensor's principal value of largest size. A coupling is the size of eQVzz/h, for the isotope's tabulated quadrupole moment Q (Stone, IAEA, INDC(NDS)-0833, 2021). A site's number counts its element's sites in the structure's order.", "Spin–orbit coupling is left out, which can move the gradients at and beside Pt and Au. In our tests it moved some heavy elements' by next to nothing, and Bi's in Bi₂Se₃ by over half."], "caution": "Some of these results are doubtful; see the notes after them.", "structure": {"cell": {"a": 2.757, "c": 13.261}, "sites": [["Pt", "1a", 0, 0, 0], ["Pt", "2d", "1/3", "2/3", 0.3149], ["Cu", "2d", "1/3", "2/3", 0.8418], ["Au", "1b", 0, 0, 0.5]], "relaxed_in": "r²SCAN", "starting_structure": "a calculated one from the Open Quantum Materials Database"}, "values": {"sites": {"Pt1": {"Vzz_1e21_V_per_m2": -1.2, "asymmetry": 0.0}, "Pt2": {"Vzz_1e21_V_per_m2": -2.62, "asymmetry": 0.0}, "Cu": {"Vzz_1e21_V_per_m2": -2.51, "asymmetry": 0.0, "isotope": "63Cu", "quadrupole_coupling_size_MHz": 13.3, "highest_NQR_line_MHz": 6.67}, "Au": {"Vzz_1e21_V_per_m2": 2.52, "asymmetry": 0.0, "Vzz_axis": "along c", "isotope": "197Au", "quadrupole_coupling_size_MHz": 33.3, "highest_NQR_line_MHz": 16.7}}}, "ground_state": {"method": "r²SCAN", "program": "dft", "energy_above_hull_meV_per_atom": 24, "magnetic_order": "none"}, "notes_on_the_results": {"notes": ["By Löwdin's projections in the DFT code, Au's d orbitals hold 9.74 electrons, and dxy + dx²−y² − (dxz + dyz)/2 − dz² is 0.00, with z along the axis of Vzz. These counts move charge from anions to cations, so they compare only between sites with like neighbours, and to about 0.03 electron. A positive imbalance makes Vzz more positive, but uneven p orbitals, which aren't counted, often outweigh it.", "The gradient at Pt1 and Pt2 is what is left of large parts that cancel.", "The gradient at Au is less sure than the known error says. Those of linear gold(I) were 11 to 38% too small, and those of square-planar gold(III) up to 1.9 mm/s off, most of all where the measured one is near zero.", "At Pt1, Pt2 and Cu, a coarser mesh of k-points may change the gradient by up to a quarter, or by 0.04 × 10²¹ V/m² where it is small.", "We haven't compared a gradient at Pt1 and Pt2 with measurement, so the known error doesn't cover it."]}, "run_times": {"this_property": ["r²SCAN single point with electric field gradients (6 atoms, 4,500 k-points): 90 s on 4 vCPUs (Intel Xeon).", "r²SCAN single point with electric field gradients on a coarser k-mesh as a check (6 atoms, 2,304 k-points): 59 s on 4 vCPUs (Intel Xeon).", "r²SCAN single point (6 atoms, 972 k-points): 21 s on 4 vCPUs (AMD EPYC).", "Together these used 11 vCPU-minutes."]}}